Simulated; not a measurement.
{"step": "SiH2OC(CH3)(CHC(CH3)(O))* → acac* + SiH2*", "abbreviations": {"acac": "acetylacetonate, C5H7O2"}, "face": "Ir(111)", "about": "Part of a network of reactions for the thermal atomic layer deposition of Ir on itself. The slab was cut from the crystal at rev-vdW-DF2's lattice (a = 3.859 Å), and is 11.1 Å thick, with its lowest 67% of atoms held. In rev-vdW-DF2's tests of this slab with Cl, CO and an adatom, a finer k-mesh than the energies' moved an energy of adsorption by up to 0.02 eV (1.0%), a wider cell (where the site was the same) by 0.05 eV (2.3%), and more held layers by 0.06 eV (2.9%), where the percentages are of those energies' mean size.", "method": "Plane-wave PAW DFT in our DFT code. rev-vdW-DF2 made the structures and vibrations, from starts that learned potentials proposed, and r²SCAN+rVV10, optB88-vdW and RPBE are single points on those structures. optB88-vdW is close kin to rev-vdW-DF2, so their agreement shows little, and RPBE has no dispersion, so it binds large fragments too weakly. A star marks what is adsorbed. Each fragment is alone in its cell on a clean face, where a film that grows is crowded and rough. Energies are electronic, with no zero-point energy unless they say so. The slab is Ir96, with its lowest 64 atoms held, in a cell of 1.03 nm² by 30 Å, with a dipole correction. Its k-mesh is 2×2 shifted for structures and 3×3 shifted for energies, which are extrapolated from a Gaussian smearing of 0.2 eV. Each energy had a search for lower electronic states. rev-vdW-DF2's also tested for a magnet, and the other methods have spin only where it found one. Wavenumbers are with the slab held still, so by the reduced mass the stretch of a bond to one of its atoms is too low, by up to about half where that atom is much the lighter. Reactants and products are each at their lowest found, and apart, from runs that aren't among those timed here. Atoms count as bonded within 1.22 times the sum of their covalent radii plus 0.1 Å, and hollows of different stacking aren't told apart.", "search": "The learned potential PET-MAD began 36 scans and 80 guesses with the bonds half made, and refined the lowest, which it also tried at 24 other places. Another learned potential climbed from 32 copies of the lowest tops. DFT tried 4 of the lowest paths, and a lower one may exist. Moves between sites and conformers are taken to be faster than the step. One calculator jumped between all these structures, which is the likely cause of any warning on its trajectory's energy.", "known_errors": ["Against 15 barriers of small molecules on Ru, Rh, Ir and NiAl, derived from measurements (three are those of functionals that match molecular beams, one of them RPBE), the mean absolute error was 0.41 eV (46% of the mean size) in rev-vdW-DF2, 0.50 (55%) in r²SCAN+rVV10, 0.35 (39%) in optB88-vdW and 0.16 (18%) in RPBE. On average rev-vdW-DF2 put the 7 from the gas 0.56 eV (77%) too low, the 5 splittings on the surface 0.29 eV (31%) too low and the 3 recombinations 0.28 eV (22%) too high. In rev-vdW-DF2, 29 differences between them of over 0.2 eV (0.87 on average) were 58% off, and 86% had the right sign. So rev-vdW-DF2 missed our pass mark (0.2 eV and 25%, with differences under 50% off and 85% right in sign). RPBE met it. Trends between faces are barely tested. No measured case had a halogen, a precursor or a large ligand, or was on Mo or a silicide.", "A random 162 steps were searched again on PET-MAD alone, about three times as hard and from another seed. In rev-vdW-DF2 its top was over 0.1 eV lower (about 14% of a typical barrier) in 24, and that much higher in 11. Only 10 of the lower ones were converged saddles that lead to the products, and those were at most 0.5 eV lower.", "As a test of the program alone, VASP made r²SCAN+rVV10 single points on the same structures for 1099 steps of smaller fragments without spin. Its barriers differed from our DFT code's by a mean 0.004 eV (0.6% of their mean size), and by at most 0.03."], "outcome": "On the lowest proposed path DFT couldn't converge this step's saddle, so the barrier is only an estimate, which may be too high or too low. The top is no stationary point: DFT relaxed it with its reacting coordinates held where PET-MAD's path was highest, and with springs on any other bond within the adsorbate that was about to part. ", "reaction_energy_eV": {"rev-vdW-DF2": 0.15, "r²SCAN+rVV10": 0.15, "optB88-vdW": 0.18, "RPBE": -0.02, "range": "0.20 eV, 160% of their mean size (0.03 eV without RPBE)", "signs": "too near zero to tell"}, "in_rev-vdW-DF2": {"apart": {"SiH2OC(CH3)(CHC(CH3)(O))*": "O to 1 Ir (×2); C to 1 Ir (×2); Si to 3 Ir", "acac*": "O to 1 Ir (×2); C to 1 Ir (×2)", "SiH2*": "Si to 2 Ir"}, "at_the_top": {"bonds_to_the_slab_Å": {"C5–Ir(s)": [2.24], "O6–Ir(s)": [2.01], "C7–Ir(s)": [2.15], "Si15–Ir(s)": [2.33, 2.37, 2.4], "H17–Ir(s)": [1.66]}, "own_bonds_Å": {"C1–C5": 1.52, "C5–O6": 1.37, "C5–C7": 1.51, "C7–C9": 1.5, "C9–C10": 1.51, "C9–O14": 1.23, "Si15–H16": 1.49, "Si15–H17": 1.78}, "bader_charge_e": 0.47, "bader_charges_e": {"C1": 0.03, "C5": 0.5, "O6": -0.93, "C7": -0.12, "C9": 0.94, "C10": -0.01, "O14": -1.12, "Si15": 1.88}, "work_function_eV": {"clean": 5.75, "with_it": 4.96}, "d_band_centre_of_the_bonded_atoms_when_clean_eV": -2.13, "largest_move_of_a_slab_atom_Å": 0.16, "wavenumbers_cm-1": "41 58 76 109 131 139 187 197 202 213 232 283 332 362 368 387 453 485 529 575 596 611 626 811 831 931 931 953 967 986 1002 1101 1122 1154 1289 1325 1336 1399 1411 1418 1420 1604 1866 2178 2915 2935 2950 2996 3001 3033 3033"}}, "notes": ["Another path has a saddle in rev-vdW-DF2, at +1.17 eV from this top.", "Past the top further bonds part, to give acac* + SiH* + H*, so the path doesn't end at the equation's products, and any backward rate follows only from detailed balance.", "In rev-vdW-DF2, r²SCAN+rVV10, RPBE the top lies below the reactants or the products, so the barrier is only the rise to the higher of those."], "doubts": ["Some of these results are doubtful; see the notes after them."], "notes_on_the_results": {"doubts": ["SiH2OC(CH3)(CHC(CH3)(O))* has a pose 0.74 eV lower in rev-vdW-DF2 that counts as broken, though its Si–H distance is only 2.19 Å, so its energy depends on where a bond is taken to end."]}, "run_times": ["a search for a fragment's poses with the learned potential PET-MAD (113 atoms): 896 s on 16 vCPUs (AMD EPYC).", "a search for a step's saddles with the learned potential PET-MAD (113 atoms): 5,502 s on 16 vCPUs (AMD EPYC).", "rev-vdW-DF2 search for a saddle and its ends in our DFT code, with the learned potential PET-MAD choosing the steps, 2 runs (113 atoms): 638 to 9,386 s each on 16 vCPUs (AMD EPYC).", "rev-vdW-DF2 relaxation of a slab in our DFT code (96 atoms): 58 s on 16 vCPUs (AMD EPYC).", "rev-vdW-DF2 single point on a slab in our DFT code, with a search for lower electronic states, 3 runs (96 to 113 atoms): 37 to 780 s each on 16 vCPUs (AMD EPYC).", "r²SCAN+rVV10 single point on a slab in our DFT code, with a search for lower electronic states, 2 runs (96 to 113 atoms): 276 to 408 s each on 16 vCPUs (AMD EPYC).", "optB88-vdW single point on a slab in our DFT code, with a search for lower electronic states, 2 runs (96 to 113 atoms): 70 to 137 s each on 16 vCPUs (AMD EPYC).", "RPBE single point on a slab in our DFT code, with a search for lower electronic states, 2 runs (96 to 113 atoms): 52 to 115 s each on 16 vCPUs (AMD EPYC).", "searches for saddles and their ends with a learned potential, and not DFT (113 atoms): 15 s on one shared H100.", "rev-vdW-DF2 force constants of an adsorbate by finite differences in our DFT code, 3 runs (113 atoms): 1,076 to 1,717 s each on 16 vCPUs (AMD EPYC)."]}